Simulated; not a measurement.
{"formula": "ZnP2S6", "space_group": "C2/c", "property": "point defect", "of": {"defect": "interstitial S"}, "method": {"name": "r²SCAN supercell at one k-point, searched from several starting structures in PBEsol, corrected for its size, and set against HSE06's band edges", "program": "VASP 6.6.1, with our DFT code for the band edges and the permittivity, and pydefect 0.10.1 for the correction"}, "notes": ["Charges from 0 to −2 were calculated, in a supercell of 54 atoms whose images lie 11.2 Å apart. There, at one mean-value k-point, away from Γ, VASP relaxed nine defect structures with PBEsol, and then, with r²SCAN, the best at each charge that the defect held. A relaxation stops, often at its first step in the second functional, once it is predicted to gain under 4 meV more in the first or 8 meV in the second, and that gain is counted. One that runs out of steps may have up to 50 meV left. The size correction (after Kumagai and Oba) uses a static permittivity of 7.5 to 10.8 by axis.", "The remaining notes are on the crystal's structure and ground state.", "The gap in r²SCAN is typically 20 to 30% too narrow, by our tests."], "caution": "Some of these results are doubtful; see the notes after them.", "values": {"host_band_gap_eV": 3.04, "stable_charges": [0, -1, -2], "further_charges_may_be_stable": true, "transition_levels": [{"charges": "0/-1", "above_valence_band_eV": 2.27, "below_conduction_band_eV": 0.78}, {"charges": "-1/-2", "above_valence_band_eV": 2.92, "below_conduction_band_eV": 0.13}], "formation_energy_with_fermi_level_at_valence_band_top_eV": {"0": 0.99, "-1": 3.25, "-2": 6.17}, "formation_energy_with_fermi_level_in_mid_gap_eV": 0.99, "growth_for_these_energies": {"favours_the_defect": "most", "chemical_potentials_from_elements_at_0_K_eV": {"S": -0.03}, "in_equilibrium_with": ["the phases into which the crystal would decompose, in its place", "solid P₂S₇ from the Materials Project", "solid P₄S₁₀ from the Materials Project"]}, "unpaired_electrons": {"0": 0, "-1": 1, "-2": 0}, "capture_of_a_carrier": {"charge_before": -1, "captures": "hole", "zero_phonon_line_eV": 2.27, "relaxation_energy_eV": 0.89, "mean_phonon_energy_meV": 25, "huang_rhys_factor": 34.9, "classical_barrier_to_nonradiative_capture_eV": 0.54, "emission_peak_if_radiative_eV": 1.38, "emission_width_at_300_K_eV": 0.52}}, "structure": {"cell": {"a": 12.508, "b": 12.54, "c": 5.671, "beta": 116.63}, "sites": [["Zn", "4e", 0, 0.2132, 0.25], ["P", "8f", 0.219, 0.4152, 0.3005], ["S", "8f", 0.1067, 0.0864, 0.5923], ["S", "8f", 0.1299, 0.2854, 0.1034], ["S", "8f", 0.1515, 0.44, 0.5793]], "relaxed_in": "r²SCAN", "starting_structure": "a calculated one from the Alexandria database"}, "ground_state": {"method": "r²SCAN", "program": "our DFT code", "energy_above_hull_meV_per_atom": 45, "magnetic_order": "none"}, "notes_on_the_results": {"notes": ["Aligned by the mean electrostatic potential, HSE06's valence-band top lies 0.44 eV below r²SCAN's, and its conduction-band bottom 0.26 eV above r²SCAN's, whose gap is 2.35 eV with the supercell's settings. Unless it is said below, a deep level stays put while those edges move, so its depth changes by that edge's shift.", "At a charge of −2, it has 1 S at 2.06 Å and 1 P at 2.17 Å, and 2 S atoms have moved 0.7 to 0.9 Å off their sites. At a charge of −1, with one unpaired electron and 54% of the atoms' spin on one P and one S, it has 1 S at 2.06 Å and 1 P at 2.14 Å, and one S atom has moved 0.8 Å away from it. At a charge of 0, it has 1 S at 2.02 Å and 1 P at 2.13 Å, and one S atom has moved 0.9 Å away from it.", "These energies put the crystal 45 meV per atom above its competing phases of other formulas, so it is taken as level with them, which narrows the chemical potentials' range or fixes them. From its element at 0 K, whatever else that would form, it costs 0.03 eV less.", "At a charge of −1 the defect can capture a hole from the valence-band top, which frees 2.27 eV. The atoms then move, by 5.4 amu^½ Å in mass-weighted distance, and give 0.89 eV to phonons, so the emission peaks at 1.38 eV. Of that relaxation, 0.11 eV is the correction for the cell's size, mostly for the ions' polarisation beyond it. The motion and its forces are only those within the cell. By the forces that set off that motion, the phonons' mean energy is 25 meV, and so the Huang–Rhys factor is 35. That makes the band 0.35 eV wide at half its height in the cold, and 0.52 eV at 300 K. The two states' parabolas cross 0.54 eV up, which is the classical barrier to capture without light. Any error in HSE06's gap passes into these energies. Stiff modes rule the phonons' mean energy, so the Huang–Rhys factor is a lower bound. In our tests in GaN, this method's emission peaks were 0.15 to 0.9 eV too low.", "No run was made at a positive charge, since the search stops where PBEsol shows no level of the defect's own for more holes, so such a state isn't ruled out. That near the conduction-band bottom, and at so high a charge, (−1/−2) may not lie in the gap at all, given the error of the correction for the cell's size.", "The level (−1/−2) lies inside r²SCAN's own conduction band, and would leave the gap if it moved with that edge to HSE06's. By this method, the last electron at a charge of −1 and −2 is bound hardly more deeply, if at all, than one that traps itself in the perfect crystal, which gains 0.64 eV with its self-interaction avoided. So it may belong or pass to the host, and those charges may not be stable. Each charge's spin was chosen at a k-point that splits degenerate levels, and in PBEsol unless another came close there, so a higher one may be the true one. Only its likeliest places were calculated, so a lower one may have been missed. Only the nearest neighbours are listed, so longer bonds may be left out. HSE06 often makes so wide a gap too narrow, by a few tenths of an eV or, in the widest, by over 2 eV, so levels may lie further from one edge or both than is given, and one just inside the true gap may be missed. The edges' error also passes into the formation energies of charged states, and of those with a shallow or localised carrier."], "on_the_method": {"known_error": "This sort of defect wasn't checked systematically, but donors' levels deeper than 0.1 eV were 0.4 eV from measured ones on average, and anion vacancies' 0.6 eV; formation energies were 0.5 eV off for Schottky and Frenkel pairs, nearly all in halides, and a like calculation of neutral oxygen vacancies was 0.8 eV off."}}, "run_times": {"this_property": ["Our DFT code, r²SCAN single point (18 atoms, 24 k-points): 16 s on 4 vCPUs (Intel Xeon).", "Our DFT code, HSE06 single point with band energies (18 atoms, 24 k-points, bands at 3 k-points): 69 s on 16 vCPUs (AMD EPYC).", "Our DFT code, r²SCAN single point with band energies (18 atoms, 45 k-points, bands at 4 k-points): 18 s on 4 vCPUs (Intel Xeon).", "Our DFT code, r²SCAN DFPT Γ-point phonons, permittivity and Born charges with their ground state (18 atoms, 45 k-points, further k-points of its own for the field's response): 35 s on 16 vCPUs (AMD EPYC).", "pydefect, finite-size charge corrections, 15 runs: 2 to 4 s each on 4 vCPUs (AMD EPYC), summing to 34 s.", "Its runs, timed or not, include those on the perfect crystal, and any on an element, but not those behind its hull of competing phases."]}}